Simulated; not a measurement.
{"formula": "Na3LuSi2O7", "space_group": "P6_3/m", "property": "Bader charges", "method": {"name": "r²SCAN, with Bader's analysis of the density", "program": "our DFT code", "known_error": "In our tests on over 100 crystals, our DFT code's and VASP's mean charges of an element differed by 0.01 e in the median, and by about 0.3 e at most, in perchlorates, where our DFT code's match a calculation with all the electrons."}, "notes": ["Sites are numbered by element in the order of the structure's list, and are given only where an element's atoms differ by 0.05 e or more.", "A Bader charge is not an oxidation state: in a salt it's usually smaller, and in an alloy it also counts how the atoms share the space.", "Our own script averages the atoms' charges, and gives any maximum of the density on a bond between two like atoms of a non-metal or metalloid to those atoms.", "The remaining notes are on the crystal's structure and ground state.", "The gap in r²SCAN is typically 20 to 30% too narrow, by our tests."], "structure": {"cell": {"a": 9.35, "c": 13.639}, "sites": [["Na", "2b", 0, 0, 0], ["Na", "2c", "1/3", "2/3", 0.25], ["Na", "2d", "2/3", "1/3", 0.25], ["Na", "12i", 0.0155, 0.3316, 0.0883], ["Lu", "2a", 0, 0, 0.25], ["Lu", "4f", "1/3", "2/3", 0.0188], ["Si", "12i", 0.0185, 0.3465, 0.6403], ["O", "6h", 0.421, 0.3203, 0.25], ["O", "12i", 0.0474, 0.8501, 0.1404], ["O", "12i", 0.1268, 0.6117, 0.1199], ["O", "12i", 0.1715, 0.4417, 0.5642]], "relaxed_in": "r²SCAN", "starting_structure": "a measured one from the Crystallography Open Database"}, "values": {"mean_charges_e": {"Na": 0.88, "Lu": 2.26, "Si": 3.31, "O": -1.65}, "charges_of_unlike_sites_e": {"O1": -1.72, "O2": -1.63, "O3": -1.63, "O4": -1.64}, "mean_basin_volumes_Å3": {"Na": 9.1, "Lu": 12.2, "Si": 2.8, "O": 17.8}}, "ground_state": {"method": "r²SCAN", "program": "our DFT code", "energy_above_hull_meV_per_atom": 9, "magnetic_order": "none"}, "run_times": {"this_property": ["Our DFT code, r²SCAN single point with Bader charges (78 atoms, 48 k-points): 87 s on 16 vCPUs (Intel Xeon)."]}}